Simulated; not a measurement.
{"formula": "SrO", "space_group": "Fm-3m", "property": "relaxed structure and ground state", "method": {"name": "vdW-DF-cx", "program": "VASP 6.6.1", "in_general": "The crystal is relaxed with density functional theory in VASP, a plane-wave PAW code, using vdW-DF-cx, a nonlocal van der Waals functional, with spin. DFT starts from a learned potential's guess (PET-MAD or PET-OMat) where that lies near the starting structure, and from the starting structure too where the guess goes far. A few collinear magnetic orders are tried wherever a moment survives, and the relaxation keeps the starting symmetry unless such an order lowers it. All this is at 0 K, for perfectly ordered crystals, without zero-point energy, spin–orbit coupling or a Hubbard U. VASP gives the energies, forces and stresses, and our own optimiser moves the atoms and the cell, with the stress corrected for the finite cutoff."}, "structure": {"cell": {"a": 5.136}, "sites": [["Sr", "4a", 0, 0, 0], ["O", "4b", 0.5, 0.5, 0.5]], "relaxed_in": "vdW-DF-cx", "starting_structure": "a measured one from the Crystallography Open Database", "before_relaxation": {"space_group": "Fm-3m", "cell": {"a": 5.143}, "sites": [["Sr", "4a", 0, 0, 0], ["O", "4b", 0.5, 0.5, 0.5]]}}, "values": {"volume_Å3_per_atom": 16.93, "density_g_per_cm3": 5.08, "formation_energy_eV_per_atom": -2.905, "band_gap_eV": 3.29, "least_direct_gap_eV": 3.36, "magnetic_order": "none"}, "measured": ["Measured at 298 K: a = 5.161 Å (Verbraeken et al., Journal of Materials Chemistry, 2009; COD 7200689). The relaxed volume is 1.4% smaller.", "The calculation began from the structure of COD 7102430 (Hayward, Chemical Communications, 2004, doi:10.1039/b312792c)."], "notes_on_the_results": {"notes": ["Relaxed SrO: space group Fm-3m, 2 atoms in the primitive cell, 16.93 Å³ per atom, 5.08 g/cm³", "Neighbours: Sr has 6 O at 2.57 Å [SrO₆ octahedron]. O has 6 Sr at 2.57 Å. The shortest Sr–Sr distance is 3.63 Å.", "Formation energy: −2.905 eV per atom, from fcc Sr (space group Fm-3m) and O₂ molecules.", "Magnetism: no moments survive from a start with parallel spins.", "Band gap (vdW-DF-cx): 3.29 eV, indirect, from Γ to X. The least direct gap is 3.36 eV, at X."]}, "run_times": {"this_calculation": ["VASP, vdW-DF-cx single point, 2 runs (2 atoms): 10 s (5×5×5 k-mesh, spin-polarised, light settings) and 10 s (8×8×8 k-mesh) on 16 vCPUs (AMD EPYC).", "The learned potential PET-OMat, finite-difference Hessian to precondition DFT's relaxation (2 atoms): 12 s on 4 vCPUs (AMD EPYC).", "VASP, vdW-DF-cx relaxation (2 atoms, 5×5×5 k-mesh, 3 steps): 16 s on 16 vCPUs (AMD EPYC).", "VASP, vdW-DF-cx single point with band energies (2 atoms, 7×7×7 k-mesh, bands at 77 k-points): 18 s on 16 vCPUs (AMD EPYC).", "Together these used 15 vCPU-minutes."]}}